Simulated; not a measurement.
{"formula": "C12H8Br2O4S2", "space_group": "C2/c", "property": "effective masses", "method": {"name": "r²SCAN+rVV10 without spin–orbit coupling or phonons, as the bare bands' conductivity masses, averaged over each edge's carriers at 300 K", "program": "The DFT code and BoltzTraP2 26.3.1", "known_error": "We have no test on crystals of molecules or on bands as narrow as its electrons', whose masses depend strongly on the functional, and whose real carriers often hop as small polarons."}, "notes": ["A carrier's mass is the harmonic mean over directions.", "The distance to the next band is the least at one k-point, among the states within 0.1 eV of the edge.", "Values are capped at 50 mₑ. A heavier mass is only rough, and the interpolation's noise can make it far too light.", "Coordinates of k are in the reciprocal axes of the conventional cell.", "The remaining notes are on the crystal's structure and ground state.", "In a crystal of molecules, the gap in r²SCAN+rVV10 was typically 35 to 45% narrower than by G₀W₀ in our tests."], "structure": {"cell": {"a": 19.172, "b": 5.086, "c": 15.722, "beta": 120.4}, "sites": [["C", "8f", 0.0305, 0.0958, 0.0109], ["C", "8f", 0.0713, 0.1437, 0.9611], ["C", "8f", 0.1236, 0.0366, 0.8616], ["C", "8f", 0.1304, 0.3454, 0.0033], ["C", "8f", 0.135, 0.4467, 0.0866], ["C", "8f", 0.1484, 0.3204, 0.8685], ["H", "8f", 0.0976, 0.4401, 0.8146], ["H", "8f", 0.1023, 0.038, 0.2876], ["H", "8f", 0.1738, 0.0827, 0.4161], ["H", "8f", 0.199, 0.3388, 0.8557], ["O", "8f", 0.0564, 0.0118, 0.8785], ["O", "8f", 0.1763, 0.4255, 0.9656], ["S", "8f", 0.066, 0.3056, 0.1119], ["Br", "8f", 0.2024, 0.2816, 0.6646]], "relaxed_in": "r²SCAN+rVV10", "starting_structure": "a measured one from the Crystallography Open Database"}, "values": {"electron_mass_mₑ": 4.4, "electron_masses_by_direction_mₑ": {"along b": 1.5, "at 2° from the normal to the bc plane": 49, "at 2° from c": "over 50"}, "electron_density_of_states_mass_mₑ": 7.8, "effective_density_of_conduction_states_at_300_K_per_cm3": 5.5e+20, "conduction_bottom_at": "zone-boundary point k = (0.5, 0.5, −0.5)", "distance_to_the_next_conduction_band_eV": 0.0, "hole_mass_mₑ": 1.6, "hole_masses_by_direction_mₑ": {"at 20° from the normal to the bc plane": 0.78, "along b": 2.5, "at 20° from c": 7.5}, "hole_density_of_states_mass_mₑ": 2.1, "effective_density_of_valence_states_at_300_K_per_cm3": 7.9e+19, "valence_top_at": "zone-boundary point k = (1, 0, 0)", "distance_to_the_next_valence_band_eV": 0.14}, "ground_state": {"method": "r²SCAN+rVV10", "program": "dft", "energy_above_hull_meV_per_atom": 347, "magnetic_order": "none"}, "notes_on_the_results": {"notes": ["Electrons, whose edge lies at the zone-boundary point k = (0.5, 0.5, −0.5): 1.52 mₑ along b, 48.8 at 2° from the normal to the bc plane and 160 at 2° from c, with a harmonic mean of 4.38. Their density-of-states mass, with all bands and valleys, is 7.85 mₑ. At the edge's own wavevector, the next band lies 0.03 eV higher. Among the states within 0.1 eV of the edge, that vertical distance falls to zero."]}, "run_times": {"this_property": ["r²SCAN+rVV10 single point with band energies, 6 runs (56 atoms, 24 k-points): from 22 s (bands at 35 k-points) to 2.4 min (bands at 320 k-points) on 16 vCPUs (Intel Xeon), summing to 7.3 min.", "BoltzTraP2, band interpolation and Boltzmann transport (56 atoms, 4 bands, 621 irreducible k-points): 12 s on 4 vCPUs (Intel Xeon).", "Together these used 2.0 vCPU-hours."]}}